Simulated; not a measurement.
{"title": "The residual resistivity of Ti5Si3 (Mn5Si3 type) with vacancies on sites of Ti, 6.2 for each 100 of all its sites, which is 10% of its Ti sites", "composition, at.%": {"Ti": 60.0, "Si": 40.0}, "the perfect crystal": "Ti5Si3 (Mn5Si3 type), P6_3/mcm (193)", "series": ["The residual resistivity of Ti5Si3 (Mn5Si3 type) with vacancies on sites of Ti", "The residual resistivity of Ti5Si3 (Mn5Si3 type) with defects, about 6 for each 100 of all the crystal's sites", "The residual resistivity of silicides with vacancies on sites of the other element, about 6 for each 100 of all the crystal's sites"], "method": "The Kubo–Greenwood formula, summed by our own script on the levels and velocities of plane-wave PAW DFT in VASP 6.6.1, in PBEsol, r²SCAN and LDA, all on structures that PBEsol relaxed at 400 eV on 2×2×2 k-points. Each method has one self-consistent run on each cell, on 8 other inequivalent k-points, at 400 eV, with a Gaussian smearing of 0.1 eV and the PBE PAW datasets Si and Ti_pv. The moments are collinear and began parallel, but were free to turn over, and no other magnetic order was tried. Each spin's resistivity is fitted alone, and the two are combined in parallel, as if no spin flipped. PBEsol comes first, since r²SCAN tends to overestimate metals' moments. Since weak moments are easily lost, each run's charge first settled without spin, and moments of 1.2 μB on each Ti then had 20 steps of plain mixing, before Pulay's. The atoms' relaxation had no spin. The perfect crystal was run without spin. A periodic cell conducts perfectly by itself, so each one's conductivity, as a mean over directions, was summed with an added scattering rate η of 0.1 to 0.5 eV (a Lorentzian's half width), and fitted to 1/(ρ + aη) + cη. The result is the cells' mean ρ, and the extrapolation is our own. The atoms are at rest, so it leaves out phonons, as well as grain boundaries, surfaces, spin–orbit coupling and localisation beyond the cell.", "structures found by": "Three supercells of different shapes each had 120 Ti and 72 Si sites. In each, 12 random Ti atoms were taken out. Each cell was shaken and relaxed on the learned potential PET-MAD, and PBEsol then relaxed its atoms and its cell. The disorder is frozen in, and wasn't annealed. We didn't calculate whether the crystal would hold so much, or would hold it in this form, so a real film may instead have other defects, clusters or a second phase.", "our tests": "We compared about 680 of our results with about 3 defects for each 100 sites, in PBEsol, with the dilute limit by another method and program, which they needn't match exactly. In hosts with ample carriers, about 530 defects with no spin gave a median of 0.99 times that limit, with four fifths between 0.78 and 1.22 times, and all between 0.3 and 2.5. Another 70 weak scatterers, whose limit is under 5 µΩ·cm, gave 0.8 to 2.3 times, and 34 that were run with spin 0.2 to 1.9. In semimetals and other hosts with few carriers, 46 gave 0.1 to 3.3 times. That leaves out the cases that we call unresolved and ten whose guests lay in another place, and no larger amount was compared. The functionals share these errors, so their spread is no bound on them.", "lab check": "This method narrowly passed its lab check on crystals. r²SCAN (or PBEsol, for three with moments) was off by a factor of 1.32 on average, where our limit for passing is 1.35, against the measured residual resistivities of 21 crystals with 2 to 26% of vacancies or solutes. It gave 0.6 to 1.3 times the measured value, but 3.5 times for one nitride whose perfect crystal is unstable. It put in the right order all ten pairs that differ only in amount, and whose measured values differ by over 20%. None had interstitials or exchanged atoms, and none was of NiAl, TiN, Ru, Mo, Rh or Ir.", "doubts": ["Its moments began parallel, and its electrons' spins never flip. Unaligned moments or spin–orbit coupling could raise the value. r²SCAN tends to overestimate metals' moments.", "Some of these results are doubtful; see the notes after them."], "results": {"PBEsol": {"the residual resistivity, in µΩ·cm": 246, "the same from each cell alone, µΩ·cm": [229, 253, 258], "the same from η of 0.2 to 0.6 eV, µΩ·cm": 247, "the same for each spin alone, along the starting moments and against them, as a mean over the cells with spin, µΩ·cm": [490, 490], "the same for the perfect crystal, which should give zero, µΩ·cm": 29.8, "states at the Fermi level, per eV and atom": 0.64, "the perfect crystal's states there": 0.56, "mean and largest size of an atom's moment, μB": [0.0, 0.05], "each cell's net moment and the sum of its atoms' moments' sizes, μB": [[0.0, 0.0], [0.1, 0.1], [0.2, 0.2]]}, "r²SCAN": {"the residual resistivity, in µΩ·cm": 261, "the same from each cell alone, µΩ·cm": [237, 273, 274], "the same from η of 0.2 to 0.6 eV, µΩ·cm": 263, "the same for each spin alone, along the starting moments and against them, as a mean over the cells with spin, µΩ·cm": [520, 520], "the same for the perfect crystal, which should give zero, µΩ·cm": 25.5, "states at the Fermi level, per eV and atom": 0.54, "the perfect crystal's states there": 0.51, "mean and largest size of an atom's moment, μB": [0.03, 0.47], "each cell's net moment and the sum of its atoms' moments' sizes, μB": [[1.5, 4.2], [2.1, 6.8], [2.3, 7.5]]}, "LDA": {"the residual resistivity, in µΩ·cm": 245, "the same from each cell alone, µΩ·cm": [228, 252, 257], "the same from η of 0.2 to 0.6 eV, µΩ·cm": 246, "the same for each spin alone, along the starting moments and against them, as a mean over the cells with spin, µΩ·cm": [490, 490], "the same for the perfect crystal, which should give zero, µΩ·cm": 30.9, "states at the Fermi level, per eV and atom": 0.64, "the perfect crystal's states there": 0.57, "mean and largest size of an atom's moment, μB": [0.0, 0.0], "each cell's net moment and the sum of its atoms' moments' sizes, μB": [[0.0, 0.0], [0.0, 0.0], [0.0, 0.0]]}}, "the methods' range, as % of their mean": 6, "the resistivity over the number of defects for each 100 of all the sites, µΩ·cm": {"PBEsol": 39, "r²SCAN": 42, "LDA": 39}, "the relaxed cells, in PBEsol": {"density, g/cm³": 4.19, "the perfect crystal's density, g/cm³": 4.46, "swelling over the perfect crystal with as many sites, % by volume (unsure by 0.5 points or more)": -1.4, "the largest principal strain of any cell against the perfect crystal, at equal volumes, % (unsure by up to 2 points)": 0.8, "rms move of the atoms from their sites, Å": 0.09, "shortest and typical distance from an atom of the first element to the nearest of the second, Å": {"Si–Si": [2.65, 2.91], "Si–Ti": [2.48, 2.53], "Ti–Ti": [2.49, 3.01]}}, "the first cell": {"vectors, Å": [[11.058, -6.398, 0.001], [7.324, 12.713, 0.009], [0.005, 0.008, 15.137]], "atoms, Å": [["Si", 4.46, -0.02, 3.79], ["Si", 13.27, -2.52, 1.29], ["Si", 9.57, -3.87, 1.27], ["Si", 8.78, -2.57, 3.76], ["Si", 12.5, -3.88, 3.8], ["Si", 2.89, -0.01, 1.28], ["Si", 4.49, 0.0, 8.84], ["Si", 13.26, -2.54, 6.29], ["Si", 9.56, -3.89, 6.28], ["Si", 8.82, -2.55, 8.98], ["Si", 1.46, 2.5, 8.79], ["Si", 2.91, -0.02, 6.28], ["Si", 4.47, 0.0, 13.87], ["Si", 2.32, 3.92, 11.37], ["Si", 9.66, -3.93, 11.25], ["Si", 8.79, -2.55, 13.97], ["Si", 1.45, 2.51, 13.87], ["Si", 2.94, 0.01, 11.35], ["Si", 11.79, -0.01, 3.78], ["Si", 9.58, 3.83, 1.32], ["Si", 5.91, 2.51, 1.23], ["Si", 5.17, 3.98, 3.83], ["Si", 8.81, 2.53, 3.74], ["Si", 10.24, 0.0, 1.29], ["Si", 11.88, -0.01, 8.85], ["Si", 9.67, 3.84, 6.44], ["Si", 5.92, 2.52, 6.37], ["Si", 5.22, 3.81, 8.58], ["Si", 8.92, 2.55, 8.88], ["Si", 10.21, 0.08, 6.36], ["Si", 11.8, 0.0, 13.83], ["Si", 9.53, 3.79, 11.22], ["Si", 5.93, 2.49, 11.34], ["Si", 5.13, 3.88, 13.93], ["Si", 8.8, 2.47, 13.82], ["Si", 10.18, -0.15, 11.34], ["Si", 8.15, 6.32, 3.85], ["Si", 5.88, 10.18, 1.18], ["Si", 13.28, 2.49, 1.15], ["Si", 12.55, 3.88, 3.83], ["Si", 5.1, 8.78, 3.8], ["Si", 6.57, 6.34, 1.18], ["Si", 8.06, 6.35, 8.82], ["Si", 5.88, 10.2, 6.34], ["Si", 13.26, 2.5, 6.2], ["Si", 12.47, 3.94, 8.92], ["Si", 16.03, 2.46, 8.94], ["Si", 6.62, 6.32, 6.53], ["Si", 8.13, 6.36, 13.89], ["Si", 16.92, 3.8, 11.35], ["Si", 13.23, 2.57, 11.41], ["Si", 12.45, 3.79, 13.82], ["Si", 16.19, 2.5, 13.91], ["Si", 6.4, 6.2, 11.25], ["Si", 15.54, 6.28, 3.65], ["Si", 5.92, -2.56, 1.33], ["Si", 9.57, 8.8, 1.28], ["Si", 8.77, 10.15, 3.81], ["Si", 12.49, 8.81, 3.76], ["Si", 14.0, 6.26, 1.21], ["Si", 15.45, 6.34, 8.84], ["Si", 5.95, -2.56, 6.28], ["Si", 9.52, 8.82, 6.36], ["Si", 8.77, 10.19, 8.9], ["Si", 12.5, 8.87, 8.91], ["Si", 13.96, 6.37, 6.44], ["Si", 15.45, 6.38, 13.99], ["Si", 5.97, -2.53, 11.32], ["Si", 9.54, 8.85, 11.32], ["Si", 8.76, 10.18, 13.82], ["Si", 12.52, 8.83, 13.88], ["Si", 13.93, 6.36, 11.35], ["Ti", 11.02, -2.15, 2.53], ["Ti", 3.65, 2.11, 0.02], ["Ti", 3.7, 2.15, 2.54], ["Ti", 11.07, -2.12, 15.14], ["Ti", 1.8, -0.02, 3.79], ["Ti", 11.95, -4.82, 1.26], ["Ti", 8.26, -1.57, 1.28], ["Ti", 10.14, -4.83, 3.78], ["Ti", 13.81, -1.57, 3.78], ["Ti", 5.54, -0.02, 1.27], ["Ti", 11.02, -2.12, 7.56], ["Ti", 3.7, 2.14, 5.03], ["Ti", 3.68, 2.1, 7.54], ["Ti", 11.01, -2.1, 5.06], ["Ti", 1.84, -0.01, 8.82], ["Ti", 11.94, -4.85, 6.29], ["Ti", 8.27, -1.58, 6.3], ["Ti", 10.16, -4.83, 8.81], ["Ti", 2.81, 4.8, 8.77], ["Ti", 5.58, -0.03, 6.29], ["Ti", 11.02, -2.19, 12.61], ["Ti", 3.73, 2.18, 10.06], ["Ti", 3.71, 2.16, 12.62], ["Ti", 11.12, -2.15, 10.08], ["Ti", 1.82, -0.01, 13.88], ["Ti", 0.95, 1.58, 11.34], ["Ti", 10.13, -4.78, 13.83], ["Ti", 13.82, -1.55, 13.91], ["Ti", 5.6, -0.01, 11.36], ["Ti", 7.34, 4.27, 2.55], ["Ti", 11.01, 2.11, 15.1], ["Ti", 11.09, 2.14, 2.53], ["Ti", 7.4, 4.21, 15.13], ["Ti", 9.13, -0.02, 3.79], ["Ti", 8.25, 1.56, 1.23], ["Ti", 4.56, 4.8, 1.29], ["Ti", 6.44, 1.58, 3.8], ["Ti", 10.16, 4.79, 3.84], ["Ti", 12.88, -0.01, 1.24], ["Ti", 11.0, 2.14, 5.07], ["Ti", 11.16, 2.12, 7.75], ["Ti", 7.41, 4.22, 5.25], ["Ti", 9.19, -0.02, 8.87], ["Ti", 4.53, 4.85, 6.25], ["Ti", 6.51, 1.52, 8.85], ["Ti", 10.13, 4.86, 8.84], ["Ti", 12.91, -0.03, 6.32], ["Ti", 7.34, 4.25, 12.59], ["Ti", 10.96, 2.05, 12.42], ["Ti", 7.31, 4.19, 9.93], ["Ti", 9.15, -0.03, 13.9], ["Ti", 8.21, 1.48, 11.38], ["Ti", 6.44, 1.59, 13.85], ["Ti", 10.11, 4.77, 13.85], ["Ti", 12.91, 0.02, 11.37], ["Ti", 14.74, 4.15, 2.38], ["Ti", 7.36, 8.48, 15.11], ["Ti", 7.32, 8.41, 2.53], ["Ti", 4.55, 7.88, 1.25], ["Ti", 11.92, 4.77, 1.22], ["Ti", 13.78, 1.52, 3.73], ["Ti", 6.43, 11.09, 3.78], ["Ti", 9.2, 6.32, 1.29], ["Ti", 14.68, 4.16, 7.58], ["Ti", 7.29, 8.41, 5.11], ["Ti", 7.25, 8.5, 7.77], ["Ti", 14.76, 4.28, 5.04], ["Ti", 5.38, 6.35, 8.86], ["Ti", 4.54, 7.87, 6.34], ["Ti", 11.98, 4.81, 6.37], ["Ti", 17.46, 4.78, 8.85], ["Ti", 9.23, 6.32, 6.33], ["Ti", 14.73, 4.27, 12.8], ["Ti", 7.28, 8.37, 12.43], ["Ti", 14.69, 4.24, 10.16], ["Ti", 5.47, 6.39, 13.84], ["Ti", 15.56, 1.53, 11.41], ["Ti", 11.9, 4.81, 11.36], ["Ti", 13.8, 1.53, 13.87], ["Ti", 17.5, 4.81, 13.86], ["Ti", 9.18, 6.31, 11.35], ["Ti", 11.01, 10.55, 2.54], ["Ti", 14.66, 8.44, 0.16], ["Ti", 11.02, 10.56, 15.14], ["Ti", 11.92, 7.84, 1.23], ["Ti", 8.25, 11.09, 1.25], ["Ti", 10.13, 7.87, 3.82], ["Ti", 6.44, -1.6, 3.8], ["Ti", 16.63, 6.32, 1.26], ["Ti", 11.02, 10.57, 7.58], ["Ti", 14.68, 8.34, 4.91], ["Ti", 7.4, -4.2, 7.7], ["Ti", 11.01, 10.55, 5.07], ["Ti", 12.84, 6.39, 8.88], ["Ti", 11.9, 7.89, 6.34], ["Ti", 8.24, 11.12, 6.34], ["Ti", 10.12, 7.9, 8.85], ["Ti", 6.48, -1.55, 8.8], ["Ti", 16.56, 6.31, 6.26], ["Ti", 3.71, -2.14, 12.62], ["Ti", 7.44, -4.22, 12.49], ["Ti", 3.7, -2.13, 10.1], ["Ti", 12.8, 6.34, 13.83], ["Ti", 11.92, 7.93, 11.39], ["Ti", 8.23, 11.17, 11.36], ["Ti", 10.13, 7.92, 13.86], ["Ti", 6.46, -1.56, 13.88], ["Ti", 16.58, 6.31, 11.39]]}, "notes_on_the_results": {"doubts": ["The perfect crystal should give zero, but gives 30 µΩ·cm in PBEsol, 25 µΩ·cm in r²SCAN and 31 µΩ·cm in LDA, as the fit can take low transitions between a crystal's own bands for scattering. This value may be too high by about as much.", "The perfect crystal has few or slow carriers, which so few k-points sample poorly, so with few or weak defects the value may be off severalfold."]}, "run_times": ["relaxations with the learned potential PET-MAD, and not DFT, 4 runs (180 to 192 atoms): 18 to 44 s each on 4 vCPUs (AMD EPYC, Intel Xeon).", "PBEsol relaxation, in VASP, 4 runs (180 to 192 atoms): 1,477 to 3,811 s each on 32 vCPUs (AMD EPYC, Intel Xeon).", "r²SCAN single point with optical matrix elements, in VASP, 6 runs (180 to 192 atoms): 2,110 to 23,716 s each on 32 vCPUs (AMD EPYC, Intel Xeon).", "PBEsol single point with optical matrix elements, in VASP, 6 runs (180 to 192 atoms): 1,418 to 6,733 s each on 32 vCPUs (AMD EPYC, Intel Xeon).", "LDA single point with optical matrix elements, in VASP, 6 runs (180 to 192 atoms): 1,904 to 7,357 s each on 32 vCPUs (AMD EPYC, Intel Xeon)."]}